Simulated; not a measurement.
{"reaction": "CoCp2 + NH3 → CoCp(NH2) + CpH", "what": "Exchange of Cp in bis(cyclopentadienyl)cobalt with NH3, in the gas", "ligands": {"Cp": "cyclopentadienyl", "NH2": "amido"}, "about": "Each species is calculated as one uncharged molecule in vacuum, in its lowest form found, whatever its form in a real solid, liquid or vapour. Molecules are chosen to fill series, and some have never been made.", "series": ["Exchange of Cp in MCp2 with NH3, in the gas", "Exchange of X in CoX2 with NH3, in the gas", "Exchange of Cp in CoCp2 with a co-reactant, in the gas"], "method": {"program": "The DFT code, in Gaussian basis sets, with all electrons and scalar relativity (X2C).", "structures": "Shapes, conformers and spins were searched with the learned potential OrbMol-v2. The lowest few of each spin were then relaxed in PBE0-D3(BJ), which also gave the harmonic vibrations. That used x2c-TZVPPall on C and H, and the energies' basis on other atoms.", "energies": "Single points on those structures, each with a search for lower electronic states, in x2c-TZVPPall (quadruple zeta from K on) with added diffuse functions, and with no counterpoise correction. Open shells are unrestricted, and so is a singlet where that lowers it. Each species has the spin that is lowest in ωB97M-V, which is the main method. ωB97M(2) is a double hybrid. Its second-order term can fail badly for a partly filled d shell, above all in the first row.", "CCSD(T)": "On restricted Hartree–Fock orbitals, in x2c-TZVPPall, plus MP2's change on going to x2c-QZVPPall with added diffuse functions. Hf to Hg instead have cc-pwCVTZ-PP and cc-pwCVQZ-PP, with core potentials. The valence is correlated, with any shells just under it, and the rest is frozen. It isn't extrapolated to a complete basis.", "thermal_terms": "An ideal gas at 1 bar, of rigid rotors with PBE0-D3(BJ)'s unscaled harmonic vibrations. The entropy of modes under about 100 cm⁻¹ is damped by Grimme's formula. Only one conformer counts, so entropies and free energies of floppy molecules are rough. All the methods share these terms, and the spin–orbit shift.", "charges_and_bond_orders": "Intrinsic charges and spin populations come from the DFT code's own form of intrinsic atomic orbitals, and bond orders are Wiberg–Mayer indices in similar orbitals.", "spin_orbit_coupling": "Only degenerate radicals' first-order lowering is counted, from their PBE0 orbitals, or for a free atom from the DFT code's built-in PBE atom."}, "check_against_measurements": "This reaction counts as unchecked, as the check had too few cases like it. On 30 measured exchange enthalpies (nearly all the mean, per ligand, of replacing all of a centre's halides, methyls or hydrides with HF or water), ωB97M-V is off by a mean of 5 kJ/mol (11%), and passes the marks that were set beforehand.", "check_of_the_search": "Of 139 random reactions that were searched again, with 2.5 times the effort and other random starts, 0 of 263 species and 2 of 32 saddles came out over 4 kJ/mol lower. The largest fall in a barrier was 41 kJ/mol (13%). The reaction enthalpies moved by a mean of 0.1 kJ/mol (0.04%). That leaves out 1 whose repeat hadn't ended.", "doubts": ["Some of these results are doubtful; see the notes after them."], "products_less_reactants": {"enthalpy_at_298_K_kJ_per_mol": {"ωB97M-V": 120.1, "PBE0-D3(BJ)": 118.0, "r²SCAN-D4": 158.5, "ωB97M(2)": 252.1, "CCSD(T)": 180.7}, "agreement": "The 5 values agree on its sign. They span 134 kJ/mol, or 112% of ωB97M-V's.", "its_parts_kJ_per_mol": {"ωB97M-V electronic energy": 122.1, "spin–orbit shift": 2.1, "PBE0-D3(BJ) zero-point energy": -1.1, "heating to 298 K": -3.0}, "PBE0-D3(BJ)_entropy_at_298_K_J_per_mol_K": 56, "ωB97M-V_Gibbs_energy_at_1_bar_kJ_per_mol": {"298 K": 103, "500 K": 91, "700 K": 78}, "D3(BJ)_dispersion's_part_of_PBE0's_value_kJ_per_mol": 10.0}, "barrier": {"path": "One step, in the reactant's spin, in which one molecule of the co-reactant binds to the centre, and passes a hydrogen to the leaving ligand's donor atom. No other mechanism was searched, and one may be faster. No saddle in the product's spin was searched, nor the crossing to it, so the real rate may be higher or lower by powers of ten. Any complex of the two reactants isn't calculated here. Where a Lewis acid meets a base such as NH3 or H2O, the barrier from their complex can be higher by 100 kJ/mol or more.", "search": "It's the lowest found in 24 tries with the learned potential OrbMol-v2, refined in PBE0-D3(BJ). It was followed downhill to both sides in PBE0-D3(BJ) too.", "check_against_measurements": "This kind of step is unchecked, as the check had no such case. A check on 9 measured activation energies (of β-hydride elimination from alkyls of B, Al and Ga, and of the decay of SiH4, Si2H6 and GeH4) missed its marks, as only 5 gave a saddle in PBE0. With ωB97M-V added for such saddles, 9 of the same cases give one, and ωB97M-V is off by a mean of 10 kJ/mol (6.3%), and most on Si2H6, whose saddle lies under its products. Its changes between like molecules are 83% off, and too few are clear for a verdict.", "notes": ["The saddle is a doublet, and leads to products of that spin or to their complex. Reaching the quartet product needs a change of spin, and a saddle in that spin may lie lower."], "from_the_separate_reactants_to_the_saddle_without_tunnelling": {"enthalpy_at_298_K_kJ_per_mol": {"ωB97M-V": 140.8, "PBE0-D3(BJ)": 125.0, "r²SCAN-D4": 114.4, "ωB97M(2)": 171.3, "CCSD(T)": 157.3}, "agreement": "The 5 values agree on its sign. They span 57 kJ/mol, or 40% of ωB97M-V's.", "its_parts_kJ_per_mol": {"ωB97M-V electronic energy": 145.0, "spin–orbit shift": 2.1, "PBE0-D3(BJ) zero-point energy": 0.4, "heating to 298 K": -6.8}, "PBE0-D3(BJ)_entropy_at_298_K_J_per_mol_K": -145, "ωB97M-V_Gibbs_energy_at_1_bar_kJ_per_mol": {"298 K": 184, "500 K": 214, "700 K": 244}, "D3(BJ)_dispersion's_part_of_PBE0's_value_kJ_per_mol": -12.0}, "saddle_in_PBE0-D3(BJ)": {"imaginary_wavenumber_cm⁻¹": 651, "breaking": [{"bond": "N–H", "length_Å": 1.562, "order": 0.26}, {"bond": "Co–C", "length_Å": 3.065, "order": 0.03}], "forming": [{"bond": "C–H", "length_Å": 1.219, "order": 0.59}, {"bond": "Co–N", "length_Å": 1.894, "order": 0.59}], "moving_hydrogen's_intrinsic_charge_e": 0.25, "centre's_intrinsic_charge_e": 0.95, "atoms_Å": "Co 0.000 0.000 0.000; C 0.989 -0.474 1.809; C 1.730 -0.997 0.706; C 2.125 0.067 -0.120; C 1.567 1.251 0.439; C 0.909 0.921 1.657; H 0.553 -1.053 2.608; H 1.935 -2.043 0.530; H 2.691 -0.003 -1.035; H 1.650 2.241 0.020; H 0.402 1.611 2.313; C -2.371 -0.901 -1.720; C -1.147 -1.559 -1.262; C -1.248 -1.759 0.111; C -2.564 -1.320 0.533; C -3.251 -0.892 -0.553; H -2.751 -1.089 -2.719; H -0.371 -1.947 -1.906; H -0.608 -2.398 0.701; H -2.917 -1.326 1.555; H -4.243 -0.462 -0.545; N -0.895 1.233 -1.124; H -1.994 0.256 -1.651; H -0.963 2.164 -0.726; H -0.401 1.351 -2.003"}}, "rates": {"method": "Transition-state theory for this one path, with no tunnelling or recrossing, for a free precursor molecule in 100 Pa of the co-reactant. It's capped where the step or its reverse would outrun the collisions of hard spheres 5 Å across. Where the two bind by over about 90 kJ/mol, most of the precursor can be held as their complex, and reacts more slowly than this. No saddle in the product's spin was searched, nor the crossing to it, so the real rate may be higher or lower by powers of ten. It's the forward rate alone, in the high-pressure limit, so a small molecule at a reactor's pressure can be far slower, and a surface far faster. The rates aren't checked against measurements, and an error of 10 kJ/mol changes one 8-fold at 300 °C. The methods share their entropies, whose error can be tenfold too, and isn't in the spread.", "200 °C": {"log10_of_the_rate_per_s": {"ωB97M-V": -13.2, "PBE0-D3(BJ)": -11.4, "r²SCAN-D4": -10.3, "ωB97M(2)": -18.0, "CCSD(T)": -15.0}, "spread_across_methods_in_powers_of_ten": 7.7, "in_ωB97M-V": {"set_by": "the saddle", "ΔH_kJ_per_mol": 140, "log10_of_the_prefactor_of_exp(−ΔH/RT)_per_s": 2.3}}, "300 °C": {"log10_of_the_rate_per_s": {"ωB97M-V": -10.4, "PBE0-D3(BJ)": -9.0, "r²SCAN-D4": -8.0, "ωB97M(2)": -13.2, "CCSD(T)": -11.9}, "spread_across_methods_in_powers_of_ten": 5.2, "in_ωB97M-V": {"set_by": "the saddle", "ΔH_kJ_per_mol": 140, "log10_of_the_prefactor_of_exp(−ΔH/RT)_per_s": 2.4}}, "400 °C": {"log10_of_the_rate_per_s": {"ωB97M-V": -8.4, "PBE0-D3(BJ)": -7.2, "r²SCAN-D4": -6.4, "ωB97M(2)": -10.8, "CCSD(T)": -9.7}, "spread_across_methods_in_powers_of_ten": 4.4, "in_ωB97M-V": {"set_by": "the saddle", "ΔH_kJ_per_mol": 141, "log10_of_the_prefactor_of_exp(−ΔH/RT)_per_s": 2.5}}}, "species": [{"species": "CoCp2", "name": "bis(cyclopentadienyl)cobalt", "formula": "C10H10Co", "spin": "doublet", "⟨S²⟩_in_ωB97M-V": 0.768, "spins_tried": ["doublet", "quartet"], "electronic_energies_of_other_low_spins_over_this_one_kJ_per_mol": {"quartet": {"ωB97M-V": 11.2, "PBE0-D3(BJ)": 14.5, "r²SCAN-D4": 54.6, "ωB97M(2)": 133.2}}, "starts_relaxed": {"by the learned potential": 66, "by DFT, until clearly higher": 2}, "in_PBE0-D3(BJ)": {"bonds_to_the_centre": [{"ligand": "Cp", "count": 2, "binds": "by 5 of its 5 possible donor atoms", "distances_Å": {"Co–C": [2.072, 2.074, 2.117, 2.119, 2.133]}, "sum_of_those_bonds'_orders": 1.24, "ligand's_intrinsic_charge_e": -0.47}], "angles_degrees": {"Cp–Co–Cp": [180]}, "centre's_charge_e": {"intrinsic": 0.94, "Bader": 0.75}, "centre's_intrinsic_spin_population": 0.89, "dipole_moment_D": 0.0, "highest_filled_level_eV": -4.39, "orbital_gap_eV": 3.19, "zero_point_energy_kJ_per_mol": 439.0, "entropy_at_298_K_J_per_mol_K": 394, "strongest_harmonic_infrared_bands_[cm⁻¹,km/mol]": [[801, 152], [848, 18], [1018, 22], [1043, 32], [1409, 25]], "atoms_Å": "Co 0.000 0.000 0.000; C 1.232 0.303 1.697; C 1.969 -0.342 0.699; C 1.959 0.498 -0.463; C 1.284 1.697 -0.147; C 0.759 1.543 1.156; H 1.006 -0.083 2.678; H 2.422 -1.319 0.766; H 2.431 0.266 -1.405; H 1.105 2.525 -0.814; H 0.144 2.259 1.679; C -1.231 -0.304 -1.697; C -0.759 -1.544 -1.156; C -1.285 -1.697 0.147; C -1.960 -0.497 0.462; C -1.969 0.342 -0.699; H -1.005 0.082 -2.679; H -0.144 -2.260 -1.679; H -1.106 -2.524 0.815; H -2.432 -0.265 1.405; H -2.421 1.319 -0.767"}}, {"species": "NH3", "name": "ammonia", "formula": "H3N", "smiles": "N", "spin": "singlet"}, {"species": "CoCp(NH2)", "name": "amido(cyclopentadienyl)cobalt", "formula": "C5H7CoN", "spin": "quartet", "⟨S²⟩_in_ωB97M-V": 3.765, "spins_tried": ["doublet", "quartet"], "electronic_energies_of_other_low_spins_over_this_one_kJ_per_mol": {"broken-symmetry doublet (a mixture of spins, with ⟨S²⟩ = 1.10 in ωB97M-V)": {"ωB97M-V": 54.6, "PBE0-D3(BJ)": 49.6, "r²SCAN-D4": 20.9, "ωB97M(2)": -8.4}}, "starts_relaxed": {"by the learned potential": 66, "by DFT, until clearly higher": 2}, "in_PBE0-D3(BJ)": {"bonds_to_the_centre": [{"ligand": "Cp", "count": 1, "binds": "by 5 of its 5 possible donor atoms", "distances_Å": {"Co–C": [2.14, 2.196, 2.196, 2.285, 2.285]}, "sum_of_those_bonds'_orders": 0.8, "ligand's_intrinsic_charge_e": -0.66}, {"ligand": "NH2", "count": 1, "distances_Å": {"Co–N": 1.814}, "bond_order": 0.81, "relaxed_force_constant_N_per_m": 334, "ligand's_intrinsic_charge_e": -0.52}], "angles_degrees": {"Cp–Co–N": [151]}, "centre's_charge_e": {"intrinsic": 1.18, "Bader": 1.02}, "centre's_intrinsic_spin_population": 2.59, "dipole_moment_D": 0.6, "highest_filled_level_eV": -5.78, "orbital_gap_eV": 4.18, "zero_point_energy_kJ_per_mol": 284.7, "entropy_at_298_K_J_per_mol_K": 369, "strongest_harmonic_infrared_bands_[cm⁻¹,km/mol]": [[340, 98], [684, 64], [802, 87], [820, 54], [1032, 41]], "atoms_Å": "Co 0.000 0.000 0.000; C -1.301 1.595 0.991; C -1.372 1.781 -0.407; C -0.063 2.007 -0.889; C 0.827 1.961 0.218; C 0.052 1.706 1.383; H -2.131 1.375 1.644; H -2.266 1.727 -1.009; H 0.212 2.189 -1.917; H 1.891 2.139 0.188; H 0.430 1.618 2.389; N -0.537 -1.721 -0.199; H 0.081 -2.507 -0.337; H -1.489 -2.049 -0.192"}}, {"species": "CpH", "name": "cyclopentadiene", "formula": "C5H6", "smiles": "C1=CCC=C1", "spin": "singlet"}], "notes_on_the_results": {"doubts": ["ωB97M-V's reaction energy is 61 kJ/mol below CCSD(T)'s 183 (both electronic), so the main value is unsure.", "The reaction energy by ωB97M(2) lies 94 kJ/mol outside the range of ωB97M-V, PBE0-D3(BJ) and r²SCAN-D4. Either side may be wrong, as where one determinant describes a species badly.", "In ωB97M-V the quartet of CoCp2 is only 11 kJ/mol higher, which is too little to be sure of its spin.", "The methods disagree on the spin of CoCp(NH2): the broken-symmetry doublet (a mixture of spins, with ⟨S²⟩ = 1.10 in ωB97M-V) is lower in ωB97M(2). Every value is for the quartet.", "CCSD(T) is unsure for CoCp2, whose T1 diagnostic is 0.043.", "CCSD(T) is unsure for the saddle, whose T1 diagnostic is 0.051."]}, "run_times": ["search over shapes, conformers and spins, with the learned potential OrbMol-v2, 4 runs (4 to 21 atoms): 11 to 182 s each on 4 vCPUs (AMD EPYC, Intel Xeon).", "PBE0-D3(BJ) relaxations and vibrations, in the DFT code, 2 runs (14 to 21 atoms): 466 to 856 s each on 8 vCPUs (AMD EPYC).", "single points in four functionals, with PBE0's charges and bond orders, in the DFT code, 4 runs (14 to 21 atoms): 218 to 561 s each on 8 vCPUs (AMD EPYC).", "PBE0-D3(BJ) relaxations and vibrations, in the DFT code, 2 runs (4 to 11 atoms): 7 to 23 s each on 4 vCPUs (AMD EPYC).", "single points in four functionals, with PBE0's charges and bond orders, in the DFT code, 2 runs (4 to 11 atoms): 15 to 40 s each on 4 vCPUs (AMD EPYC).", "CCSD(T) in a triple-zeta basis, and MP2 in a quadruple-zeta one, in the DFT code, 2 runs (21 to 25 atoms): 126 to 289 s each on one H200.", "CCSD(T) in a triple-zeta basis, and MP2 in a quadruple-zeta one, in the DFT code (4 atoms): 3 s on 4 vCPUs (AMD EPYC).", "CCSD(T) in a triple-zeta basis, and MP2 in a quadruple-zeta one, in the DFT code (14 atoms): 1,574 s on 16 vCPUs (AMD EPYC).", "CCSD(T) in a triple-zeta basis, and MP2 in a quadruple-zeta one, in the DFT code (11 atoms): 24 s on 8 vCPUs (AMD EPYC).", "search for the saddle point, with the learned potential OrbMol-v2 (25 atoms): 471 s on 4 vCPUs (AMD EPYC).", "PBE0-D3(BJ) saddle search and vibrations, in the DFT code (25 atoms): 1,144 s on 16 vCPUs (AMD EPYC).", "single points in four functionals, with PBE0's charges and bond orders, in the DFT code (25 atoms): 296 s on 16 vCPUs (AMD EPYC)."]}